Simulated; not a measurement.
{"formula": "TaVTe3", "space_group": "C2/m", "property": "band gap", "method": {"name": "HSE06, without phonons or spin–orbit coupling", "program": "dft", "known_error": "In our tests on 44 magnetic insulators of 3d metals, HSE06 missed the measured gap, mostly an edge of absorption, by 0.7 eV on average, and was usually too wide."}, "notes": ["Whether the gap is direct is judged in the zone of the magnetic cell, which is twice as large as the crystal's primitive cell and folds its bands.", "Spin–orbit coupling, which is left out, may narrow or close this gap.", "In our tests on 257 tellurides, it took 0.2 eV off the gap in the median, and up to 0.6.", "HSE06 can open a false gap in a magnetic chalcogenide, pnictide or intermetallic compound of V, Cr, Fe, Co or Ni that is really a metal, or make a real gap far too wide: in one of our tests three times the measured one.", "HSE06 with spin–orbit coupling isn't set up here for magnets.", "The remaining notes are on the crystal's structure and ground state.", "r²SCAN+rVV10 can give a metal moments that are too large, or that the real one lacks, and can choose the wrong order."], "caution": "The crystal's structure or ground state is in some doubt; see the notes after the results.", "structure": {"cell": {"a": 14.612, "b": 3.473, "c": 12.592, "beta": 126.2}, "sites": [["Ta", "4i", 0.0873, 0, 0.1427], ["V", "4i", 0.2625, 0, 0.6157], ["Te", "4i", 0.0861, 0, 0.3628], ["Te", "4i", 0.3233, 0, 0.3042], ["Te", "4i", 0.3939, 0, 0.0245]], "relaxed_in": "r²SCAN+rVV10", "starting_structure": "a calculated one, made by putting other elements into a structure from the Materials Project or the Crystallography Open Database and relaxing it with the learned potential PET-OMat"}, "values": {"band_gap_eV": 0.14, "gap_type": "direct", "least_direct_gap_eV": 0.14, "band_gap_with_spin_orbit_eV": null}, "ground_state": {"method": "r²SCAN+rVV10", "program": "dft", "energy_above_hull_meV_per_atom": 91, "band_gap_eV": 0.0, "band_gap_with_spin_orbit_eV": 0.0, "magnetic_order": "antiferromagnetic"}, "notes_on_the_results": {"notes": ["The remaining notes are on the crystal's structure and ground state.", "The ground state's bands, in r²SCAN+rVV10, touch or overlap only slightly, and that functional can close a real gap.", "Spin–orbit coupling takes the ground state's density of states at the Fermi level from 0.13 to 0.16 per eV per atom."]}, "run_times": {"this_property": ["HSE06 single point with band energies, 3 runs (20 atoms, 32 k-points, spin-polarised): from 98 s to 2.6 min (both of those: bands at 5 k-points) on 32 vCPUs (AMD EPYC), summing to 6.3 min.", "PBEsol+U single point, 8 runs (20 atoms, 6 k-points, spin-polarised): 10 to 35 s each on 4 vCPUs (Intel Xeon), summing to 2.4 min.", "PBEsol+U search for the lowest filling of the orbitals (20 atoms, 6 k-points, spin-polarised, light settings): 3.5 min on 4 vCPUs (Intel Xeon 6975P-C).", "HSE06 single point (20 atoms, 32 k-points, spin-polarised): 68 s on 32 vCPUs (AMD EPYC).", "Together these used 4.4 vCPU-hours."]}}